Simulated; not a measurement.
{"formula": "SbSe2", "space_group": "Cmcm", "property": "plasma frequency and Fermi velocity", "method": {"name": "r²SCAN+rVV10", "program": "The DFT code and BoltzTraP2 26.3.1", "known_error": "In our tests on 28 metals, its plasma frequencies missed the measured ones by 13% in the median and were mostly too high, most of all in the magnets Fe and FeSn, at 1.7 and 2.6 times the measured."}, "notes": ["BoltzTraP2 interpolated the bands from 602 irreducible k-points. The sums over the Fermi surface are at 300 K, without spin–orbit coupling. The plasma frequency is Drude's, unscreened. All electrons are taken to have one mean free path λ, which isn't calculated. Correlations that make electrons heavier are left out."], "values": {"plasma_frequency_eV": 3.57, "rms_fermi_velocity_1e5_m_per_s": 5.23, "resistivity_times_mean_free_path_1e-16_ohm_m2": 24.0, "lowest_plasma_frequency_eV": 2.59, "highest_plasma_frequency_eV": 4.85, "resistivity_times_mean_free_path_along_best_axis_1e-16_ohm_m2": 18.4, "resistivity_times_mean_free_path_along_worst_axis_1e-16_ohm_m2": 31.2}, "structure": {"cell": {"a": 3.987, "b": 13.931, "c": 5.563}, "sites": [["Sb", "4c", 0, 0.1622, 0.25], ["Se", "4c", 0, 0.5179, 0.25], ["Se", "4c", 0, 0.8153, 0.25]], "relaxed_in": "r²SCAN+rVV10", "starting_structure": "a calculated one from the Alexandria database"}, "ground_state": {"method": "r²SCAN+rVV10", "program": "dft", "energy_above_hull_meV_per_atom": 93, "magnetic_order": "none"}, "notes_on_the_results": {"notes": ["The plasma frequency is 4.85 eV along c, 2.82 along a and 2.59 along b, with a root mean square of 3.57. On their own k-mesh, these sums have 0.46 states per eV and atom at the Fermi level.", "The resistivity times λ is 18.4 × 10⁻¹⁶ Ω m² along c, 25.8 along a and 31.2 along b, with a harmonic mean of 24.0.", "The remaining notes are on the crystal's structure and ground state.", "The crystal lies 93 meV per atom above another structure of this formula, one built by analogy with a form of BiSe₂, in space group C2/m, whose strongest bonds, judged by their lengths, form layers."]}, "run_times": {"this_property": ["r²SCAN+rVV10 single point with band energies (6 atoms, 320 k-points, bands at 99 k-points): 15 s on 4 vCPUs (AMD EPYC).", "r²SCAN+rVV10 single point with band energies, 4 runs (6 atoms, 320 k-points): from 9 s (bands at 235 k-points) to 15 s (bands at 320 k-points) on 16 vCPUs (AMD EPYC), summing to 48 s.", "BoltzTraP2, band interpolation and Boltzmann transport, 3 runs (6 atoms, 3 bands): from 5 s (99 irreducible k-points) to 6 s (602 irreducible k-points) on 4 vCPUs (AMD EPYC), summing to 16 s.", "Together these used 15 vCPU-minutes."]}}